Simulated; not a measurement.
{"formula": "YSc3O6", "space_group": "P2_1/m", "property": "refractive index and optical absorption", "method": {"name": "r²SCAN by independent particles, moved to HSE06's gap, without excitons, local fields, phonons or spin–orbit coupling", "program": "dft", "known_error": "In our tests on 54 crystals with direct gaps over 1.2 eV, it missed the refractive index measured below the gap by 3% on average, while Abbe numbers were about a quarter too high, and absorption near the edge was often only half the measured."}, "notes": ["The remaining notes are on the crystal's structure and ground state.", "The gap in r²SCAN is typically 20 to 30% too narrow, by our tests."], "values": {"refractive_index_at_long_wavelengths": 2.04, "electronic_permittivity": 4.17, "refractive_index_at_589_nm": 2.08, "refractive_index_at_589_nm_by_polarisation": {"at 18° from a": 2.04, "at 36° from c": 2.09, "along b": 2.11}, "birefringence_at_long_wavelengths": 0.067, "birefringence_at_589_nm": 0.071, "abbe_number": 39, "onset_of_direct_absorption_at_1_per_μm_eV": 5.03, "onset_above_band_gap_eV": 0.76, "onset_of_direct_absorption_at_10_per_μm_eV": 5.84, "direct_absorption_at_589_nm_per_μm": 0, "efficiency_of_an_ideal_solar_cell_0.5_μm_thick_by_direct_absorption_percent": 0.0}, "structure": {"cell": {"a": 8.65, "b": 3.183, "c": 8.791, "beta": 108.04}, "sites": [["Y", "2e", 0.0567, 0.25, 0.1948], ["Sc", "2e", 0.1676, 0.25, 0.5907], ["Sc", "2e", 0.4519, 0.25, 0.3308], ["Sc", "2e", 0.677, 0.25, 0.0091], ["O", "2e", 0.1179, 0.25, 0.9559], ["O", "2e", 0.3975, 0.25, 0.5584], ["O", "2e", 0.465, 0.25, 0.102], ["O", "2e", 0.722, 0.25, 0.7703], ["O", "2e", 0.7949, 0.25, 0.2573], ["O", "2e", 0.9243, 0.25, 0.5924]], "relaxed_in": "r²SCAN", "starting_structure": "a calculated one from the Alexandria database"}, "ground_state": {"method": "r²SCAN", "program": "dft", "energy_above_hull_meV_per_atom": 42, "magnetic_order": "none"}, "notes_on_the_results": {"notes": ["Every transition is moved up by 1.08 eV, which makes the least direct gap 4.27 eV, as in HSE06. That is also its band gap.", "The transition across r²SCAN's least direct gap, at Γ, is forbidden or nearly so: its Kane energy 2|p|²/m is under 0.01 eV. The first transition at that point whose mean Kane energy is 1 eV or more lies 1.64 eV higher.", "Direct absorption that is under 1 per μm, but can still matter in a thick piece, begins at the least direct gap of 4.27 eV.", "Some polarisation reaches 1 per μm at 4.79 eV, and at 5.19 eV all of them do, a spread of 0.41 eV.", "Up to 11 eV, the mean ε₂, smoothed, has a peak of 9.0 at 9.5 eV.", "The onsets share the error of HSE06's gap. In our tests on crystals other than halides to which it gave 4 to 6 eV, HSE06 missed 14 measured band gaps by 0.4 eV on average, nearly always too narrow, and 28 edges of absorption by as much, either way."]}, "run_times": {"this_property": ["HSE06 single point (20 atoms, 30 k-points): 46 s on 16 vCPUs (AMD EPYC).", "r²SCAN single point with independent-particle optics, 2 runs (20 atoms, 84 k-points): 16 s (1 k-point for the optics, 70 empty bands) and 5.1 min (94 empty bands) on 4 vCPUs (AMD EPYC).", "Together these used 34 vCPU-minutes."]}}